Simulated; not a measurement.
{"material": "amorphous Sm₀.₉Ti₀.₁O₁.₅₅ on Si", "family": "amorphous insulators on silicon, germanium and other cubic channels", "design": {"channel": "Si", "host": "Sm", "guest": "Ti", "share": 0.1, "nitrogen": 0}, "what": "one periodic stack of amorphous Sm₀.₉Ti₀.₁O₁.₅₅ and Si(001), with two interfaces", "formula": "Sm36Ti4O78Si88", "method": "A stack is periodic, with two abrupt interfaces on Si(001), and has no native oxide, interlayer, hydrogen or fixed charge. The insulator has just enough extra anions to take the electrons of the faces' cut bonds. The insulator was melted and quenched between the faces by the learned potential PET-MAD, with every mass set to 25 u, under restraints that keep the channel whole, its back bonds free of anions, the anions apart and the film unpolarised. Then r²SCAN relaxed it for up to about eight steps at one k-point, with the channel's inner planes held, and lined up the two sides by the potentials at their atoms. The insulator's edges are medians over 6 cells of the glass alone, which PET-MAD quenched and r²SCAN relaxed. They are from PBE0 with 1/ε∞ of exact exchange, in one snapshot of PET-MAD's zero-point and 300 K vibrations. The channel's edges are HSE06's at r²SCAN's lattice, with the valence edge raised as spin–orbit coupling raises r²SCAN's. The code is our DFT code, but for the channel's lattice and spin–orbit shift and the glass's ε∞, which are VASP's.", "check_against_measurements": {"summary": "This method failed its check, against internal photoemission from one group on 12 channels and photoemission from seven groups on silicon. Between channels, a change in the insulator's conduction edge over the channel's valence edge was 0.68 eV off (root mean square), where 0.5 was allowed and predicting no change gives 0.70. A change of insulator was 0.69 eV off for electrons, against 0.64, and 0.87 for holes, against 0.92. Without silica, both were about twice as far off as predicting no change. Against internal photoemission, the conduction edges of insulators other than silica lay 0.5 eV too low on silicon, on average, and 0.5 eV too high on germanium. Barriers for holes were 0.7 eV too high on average, and Al₂O₃'s and HfO₂'s on silicon 0.9 to 2.3 eV too high. Nine of the alloy channels weren't compared, SiGe among them. The channel's gap, which the barrier for electrons subtracts, is unchecked, as are the density, the permittivity and the bonds.", "properties": {}}, "known_limit": "Where our DFT code holds a lanthanide's 4f shell in the core, it uses pslibrary's PAW files with an added f projector. That projector was set by agreement with VASP, so a repeat in VASP isn't wholly independent.", "caveats": ["The potential feels no long-range field, and it sets where the ions near the interface end up, and so the interface's dipole. Melting eight pairs again in r²SCAN moved their mean barriers by up to 0.7 eV, and the standard errors leave that out.", "A stack has a gap if r²SCAN gives it over 0.3 eV at its one k-point. The others are averaged in, and the mean is unsound if they are the majority.", "The learned potential treated Sm as Y. DFT has Sm with its 4f shell in the core, so the edges leave out any 4f levels.", "By our own rule, a cell is partly crystallised if its cations' strongest Bragg peak is over half a perfect crystal's. Glassy ones have 0.15 to 0.4 of it, and some lie between.", "The hybrid's gaps of these glasses can miss those of real films by about 2 eV either way. Silica's is 9.9 eV against a measured 8.9 (Afanas'ev and Stesmans, 2000)."], "this_stack": {"electron_barrier_ev": 1.642, "hole_barrier_ev": 2.653, "r2scan_gap_at_one_k_point_ev": 1.22}, "mean_of_all_stacks": {"electron_barrier_ev": 1.658, "hole_barrier_ev": 2.634, "percent_with_a_gap": 100.0}, "partly_crystallised": false, "strongest_bragg_peak_of_the_cations": 0.276, "mean_atom_of_the_channel_faces": {"bonds_to_insulator_anions": 2.0, "bonds_to_insulator_cations": 0.0, "bonds_along_the_face": 0.0, "share_with_under_four_bonds": 0.0}, "largest_force_left_ev_angstrom": 0.063, "quench_ps": 13.8, "structure_from_learned_potential": {"lattice_angstrom": [[10.88, 0.0, 0.0], [0.0, 10.88, 0.0], [0.0, 0.0, 30.515]], "sites_fractional": [["Si", 0.9738, 0.9756, 0.443], ["Si", 0.2752, 0.2735, 0.4478], ["Si", 0.0291, 0.5109, 0.4468], ["Si", 0.2172, 0.7414, 0.4495], ["Si", 0.5136, 0.0243, 0.4478], ["Si", 0.7179, 0.2328, 0.4462], ["Si", 0.4835, 0.485, 0.4467], ["Si", 0.7836, 0.7546, 0.4497], ["Si", 0.1328, 0.3736, 0.4015], ["Si", 0.3774, 0.1294, 0.4012], ["Si", 0.1188, 0.8729, 0.3992], ["Si", 0.3703, 0.6315, 0.4058], ["Si", 0.6172, 0.3731, 0.4001], ["Si", 0.8649, 0.124, 0.4027], ["Si", 0.6274, 0.8696, 0.408], ["Si", 0.8831, 0.6189, 0.4018], ["Si", 0.9983, 0.2485, 0.3587], ["Si", 0.2497, 0.001, 0.3575], ["Si", 0.9983, 0.7466, 0.3551], ["Si", 0.2529, 0.504, 0.3574], ["Si", 0.498, 0.2501, 0.3547], ["Si", 0.7451, 0.9956, 0.358], ["Si", 0.4999, 0.7514, 0.36], ["Si", 0.7496, 0.4988, 0.3578], ["Si", 0.125, 0.125, 0.312], ["Si", 0.375, 0.375, 0.312], ["Si", 0.125, 0.625, 0.312], ["Si", 0.375, 0.875, 0.312], ["Si", 0.625, 0.125, 0.312], ["Si", 0.875, 0.375, 0.312], ["Si", 0.625, 0.625, 0.312], ["Si", 0.875, 0.875, 0.312], ["Si", 0.0, 0.0, 0.2674], ["Si", 0.25, 0.25, 0.2674], ["Si", 0.0, 0.5, 0.2674], ["Si", 0.25, 0.75, 0.2674], ["Si", 0.5, 0.0, 0.2674], ["Si", 0.75, 0.25, 0.2674], ["Si", 0.5, 0.5, 0.2674], ["Si", 0.75, 0.75, 0.2674], ["Si", 0.125, 0.375, 0.2228], ["Si", 0.375, 0.125, 0.2228], ["Si", 0.125, 0.875, 0.2228], ["Si", 0.375, 0.625, 0.2228], ["Si", 0.625, 0.375, 0.2228], ["Si", 0.875, 0.125, 0.2228], ["Si", 0.625, 0.875, 0.2228], ["Si", 0.875, 0.625, 0.2228], ["Si", 0.0, 0.25, 0.1783], ["Si", 0.25, 0.0, 0.1783], ["Si", 0.0, 0.75, 0.1783], ["Si", 0.25, 0.5, 0.1783], ["Si", 0.5, 0.25, 0.1783], ["Si", 0.75, 0.0, 0.1783], ["Si", 0.5, 0.75, 0.1783], ["Si", 0.75, 0.5, 0.1783], ["Si", 0.125, 0.125, 0.1337], ["Si", 0.375, 0.375, 0.1337], ["Si", 0.125, 0.625, 0.1337], ["Si", 0.375, 0.875, 0.1337], ["Si", 0.625, 0.125, 0.1337], ["Si", 0.875, 0.375, 0.1337], ["Si", 0.625, 0.625, 0.1337], ["Si", 0.875, 0.875, 0.1337], ["Si", 0.9972, 0.0047, 0.0883], ["Si", 0.2517, 0.2506, 0.0901], ["Si", 0.9989, 0.5016, 0.0891], ["Si", 0.2491, 0.7526, 0.0882], ["Si", 0.4983, 0.0034, 0.088], ["Si", 0.749, 0.2542, 0.0854], ["Si", 0.5048, 0.498, 0.0872], ["Si", 0.7452, 0.7546, 0.0901], ["Si", 0.1304, 0.379, 0.0463], ["Si", 0.3788, 0.1342, 0.0435], ["Si", 0.1278, 0.8834, 0.044], ["Si", 0.3772, 0.6278, 0.0448], ["Si", 0.6305, 0.3798, 0.0365], ["Si", 0.8766, 0.1314, 0.0404], ["Si", 0.6247, 0.8811, 0.0436], ["Si", 0.8725, 0.6314, 0.0468], ["Si", 0.0315, 0.2395, 1.0], ["Si", 0.2365, 0.0282, 0.9997], ["Si", 0.977, 0.7771, 0.0045], ["Si", 0.271, 0.486, 0.0012], ["Si", 0.4768, 0.2742, 0.9937], ["Si", 0.7676, 0.9839, 0.9971], ["Si", 0.5148, 0.7383, 0.0005], ["Si", 0.7407, 0.5388, 0.9948], ["O", 0.7982, 0.1381, 0.8757], ["Sm", 0.8965, 0.231, 0.6343], ["Sm", 0.8088, 0.4613, 0.5295], ["Sm", 0.597, 0.0917, 0.6935], ["O", 0.1838, 0.722, 0.7337], ["O", 0.1932, 0.4574, 0.5603], ["O", 0.9815, 0.6463, 0.7902], ["O", 0.4349, 0.722, 0.6944], ["O", 0.4086, 0.6686, 0.552], ["O", 0.5493, 0.7156, 0.7852], ["Sm", 0.3888, 0.4727, 0.5433], ["Sm", 0.3086, 0.5889, 0.8908], ["Sm", 0.399, 0.2728, 0.736], ["O", 0.802, 0.1479, 0.6956], ["O", 0.5734, 0.7975, 0.607], ["O", 0.131, 0.1308, 0.9861], ["O", 0.5122, 0.4579, 0.7531], ["O", 0.1232, 0.6244, 0.4644], ["O", 0.6945, 0.9091, 0.6714], ["Sm", 0.8892, 0.5091, 0.8261], ["O", 0.6273, 0.6406, 0.9837], ["O", 0.2716, 0.8788, 0.6398], ["O", 0.2868, 0.5678, 0.8116], ["O", 0.5082, 0.591, 0.8808], ["O", 0.5022, 0.2205, 0.9459], ["Sm", 0.8499, 0.8199, 0.8114], ["O", 0.032, 0.0285, 0.4878], ["O", 0.2218, 0.2144, 0.4927], ["O", 0.0585, 0.8381, 0.5716], ["O", 0.9934, 0.4508, 0.4937], ["O", 0.4381, 0.9985, 0.4929], ["Sm", 0.8856, 0.9596, 0.6867], ["O", 0.0748, 0.9818, 0.6618], ["O", 0.3948, 0.5002, 0.6216], ["O", 0.5775, 0.3234, 0.8453], ["Sm", 0.3258, 0.9012, 0.7145], ["O", 0.7122, 0.0135, 0.9491], ["O", 0.5875, 0.0741, 0.6139], ["Sm", 0.9237, 0.9769, 0.5499], ["O", 0.5386, 0.5347, 0.4923], ["O", 0.6995, 0.9793, 0.8216], ["O", 0.228, 0.8107, 0.4959], ["O", 0.7672, 0.3821, 0.6481], ["O", 0.7502, 0.6376, 0.8453], ["O", 0.5194, 0.9373, 0.7373], ["Sm", 0.3877, 0.7125, 0.6216], ["Sm", 0.9898, 0.6661, 0.7187], ["Sm", 0.6298, 0.7591, 0.7172], ["O", 0.3014, 0.9698, 0.9563], ["O", 0.7365, 0.591, 0.6999], ["Sm", 0.6049, 0.7088, 0.542], ["O", 0.7571, 0.6737, 0.493], ["O", 0.4691, 0.7798, 0.9519], ["O", 0.0699, 0.2073, 0.8251], ["O", 0.2685, 0.4232, 0.7133], ["O", 0.8782, 0.8693, 0.4638], ["O", 0.0228, 0.7198, 0.9584], ["Sm", 0.2277, 0.0118, 0.5185], ["O", 0.0013, 0.4091, 0.8708], ["Sm", 0.8418, 0.5706, 0.6342], ["O", 0.2863, 0.3869, 0.881], ["Sm", 0.6525, 0.6945, 0.9083], ["Sm", 0.0186, 0.5227, 0.9315], ["O", 0.3456, 0.1026, 0.6941], ["Sm", 0.9855, 0.2038, 0.8901], ["O", 0.8055, 0.5399, 0.9463], ["O", 0.7649, 0.3082, 0.487], ["O", 0.9557, 0.7685, 0.6566], ["O", 0.3171, 0.2289, 0.8047], ["O", 0.2133, 0.5398, 0.9561], ["O", 0.9948, 0.3121, 0.9552], ["Sm", 0.1682, 0.7382, 0.8077], ["Sm", 0.571, 0.3985, 0.6201], ["O", 0.8771, 0.8816, 0.988], ["Sm", 0.1877, 0.3719, 0.8218], ["Sm", 0.3559, 0.585, 0.7403], ["Sm", 0.6901, 0.3887, 0.7184], ["O", 0.1092, 0.2757, 0.6279], ["O", 0.7184, 0.9099, 0.5501], ["Sm", 0.1977, 0.0526, 0.8297], ["O", 0.5707, 0.8829, 0.8857], ["O", 0.0045, 0.5126, 0.6739], ["Sm", 0.2238, 0.0968, 0.6313], ["O", 0.2944, 0.8079, 0.8809], ["O", 0.3735, 0.3839, 0.4651], ["Ti", 0.3962, 0.908, 0.9105], ["O", 0.3747, 0.385, 0.987], ["O", 0.8458, 0.0235, 0.6142], ["O", 0.6171, 0.1281, 0.466], ["O", 0.3397, 0.0832, 0.5723], ["Sm", 0.1847, 0.4583, 0.6452], ["O", 0.7687, 0.3953, 0.7876], ["O", 0.8449, 0.8254, 0.7412], ["Sm", 0.4274, 0.2465, 0.8801], ["Sm", 0.0508, 0.849, 0.9009], ["Ti", 0.1029, 0.8236, 0.6294], ["Sm", 0.5029, 0.9012, 0.8085], ["Sm", 0.5165, 0.1229, 0.5483], ["O", 0.5106, 0.3154, 0.5604], ["Sm", 0.5805, 0.5227, 0.8177], ["O", 0.8922, 0.3029, 0.5679], ["O", 0.0895, 0.0925, 0.567], ["O", 0.099, 0.652, 0.8777], ["Ti", 0.6781, 0.9365, 0.6091], ["O", 0.3895, 0.0399, 0.8697], ["O", 0.175, 0.6651, 0.619], ["Sm", 0.1035, 0.639, 0.5467], ["O", 0.9347, 0.5797, 0.5708], ["O", 0.2967, 0.9057, 0.7885], ["O", 0.0391, 0.8836, 0.8271], ["O", 0.6772, 0.5483, 0.5806], ["Sm", 0.0811, 0.2911, 0.5472], ["O", 0.1009, 0.0412, 0.894], ["O", 0.8348, 0.8606, 0.8882], ["Sm", 0.7045, 0.2079, 0.8116], ["O", 0.5402, 0.2937, 0.6795], ["O", 0.5898, 0.197, 0.756], ["Ti", 0.7252, 0.9855, 0.8874]]}, "structure_after_r2scan": {"lattice_angstrom": [[10.88, 0.0, 0.0], [0.0, 10.88, 0.0], [0.0, 0.0, 30.515]], "sites_fractional": [["Si", 0.9756, 0.9762, 0.4394], ["Si", 0.2793, 0.2709, 0.4449], ["Si", 0.0266, 0.5056, 0.4431], ["Si", 0.217, 0.7333, 0.4458], ["Si", 0.515, 0.0132, 0.4419], ["Si", 0.7227, 0.2208, 0.445], ["Si", 0.4874, 0.4825, 0.4419], ["Si", 0.7874, 0.7562, 0.4457], ["Si", 0.1323, 0.3674, 0.3998], ["Si", 0.3785, 0.1259, 0.3991], ["Si", 0.1214, 0.871, 0.3978], ["Si", 0.3726, 0.6293, 0.4035], ["Si", 0.6246, 0.3686, 0.3999], ["Si", 0.866, 0.1206, 0.3995], ["Si", 0.6308, 0.8649, 0.4042], ["Si", 0.8841, 0.6175, 0.3995], ["Si", 0.9979, 0.2469, 0.357], ["Si", 0.2495, 0.0004, 0.3562], ["Si", 0.9989, 0.7466, 0.3539], ["Si", 0.2514, 0.5019, 0.3565], ["Si", 0.5001, 0.25, 0.3543], ["Si", 0.745, 0.9942, 0.3558], ["Si", 0.4998, 0.7495, 0.3578], ["Si", 0.7495, 0.498, 0.3567], ["Si", 0.125, 0.125, 0.312], ["Si", 0.375, 0.375, 0.312], ["Si", 0.125, 0.625, 0.312], ["Si", 0.375, 0.875, 0.312], ["Si", 0.625, 0.125, 0.312], ["Si", 0.875, 0.375, 0.312], ["Si", 0.625, 0.625, 0.312], ["Si", 0.875, 0.875, 0.312], ["Si", 0.0, 0.0, 0.2674], ["Si", 0.25, 0.25, 0.2674], ["Si", 0.0, 0.5, 0.2674], ["Si", 0.25, 0.75, 0.2674], ["Si", 0.5, 0.0, 0.2674], ["Si", 0.75, 0.25, 0.2674], ["Si", 0.5, 0.5, 0.2674], ["Si", 0.75, 0.75, 0.2674], ["Si", 0.125, 0.375, 0.2228], ["Si", 0.375, 0.125, 0.2228], ["Si", 0.125, 0.875, 0.2228], ["Si", 0.375, 0.625, 0.2228], ["Si", 0.625, 0.375, 0.2228], ["Si", 0.875, 0.125, 0.2228], ["Si", 0.625, 0.875, 0.2228], ["Si", 0.875, 0.625, 0.2228], ["Si", 0.0, 0.25, 0.1783], ["Si", 0.25, 0.0, 0.1783], ["Si", 0.0, 0.75, 0.1783], ["Si", 0.25, 0.5, 0.1783], ["Si", 0.5, 0.25, 0.1783], ["Si", 0.75, 0.0, 0.1783], ["Si", 0.5, 0.75, 0.1783], ["Si", 0.75, 0.5, 0.1783], ["Si", 0.125, 0.125, 0.1337], ["Si", 0.375, 0.375, 0.1337], ["Si", 0.125, 0.625, 0.1337], ["Si", 0.375, 0.875, 0.1337], ["Si", 0.625, 0.125, 0.1337], ["Si", 0.875, 0.375, 0.1337], ["Si", 0.625, 0.625, 0.1337], ["Si", 0.875, 0.875, 0.1337], ["Si", 0.9978, 0.0025, 0.0898], ["Si", 0.2525, 0.2493, 0.0914], ["Si", 0.9992, 0.5009, 0.0902], ["Si", 0.248, 0.7524, 0.0895], ["Si", 0.4979, 0.003, 0.089], ["Si", 0.7489, 0.2525, 0.0871], ["Si", 0.5047, 0.497, 0.0886], ["Si", 0.7441, 0.754, 0.0911], ["Si", 0.1294, 0.3764, 0.0486], ["Si", 0.3773, 0.132, 0.0451], ["Si", 0.127, 0.882, 0.0457], ["Si", 0.3723, 0.6233, 0.0476], ["Si", 0.6286, 0.3762, 0.0391], ["Si", 0.8731, 0.1247, 0.0435], ["Si", 0.6204, 0.8772, 0.0449], ["Si", 0.8706, 0.6286, 0.0489], ["Si", 0.0268, 0.2339, 0.0058], ["Si", 0.2327, 0.0287, 0.0023], ["Si", 0.976, 0.7741, 0.008], ["Si", 0.2722, 0.4791, 0.004], ["Si", 0.4774, 0.2703, 0.997], ["Si", 0.7664, 0.9766, 0.0003], ["Si", 0.506, 0.7338, 0.0036], ["Si", 0.7339, 0.5355, 0.9995], ["O", 0.7838, 0.1365, 0.8822], ["Sm", 0.9091, 0.2904, 0.6423], ["Sm", 0.7885, 0.4597, 0.523], ["Sm", 0.5868, 0.0905, 0.6936], ["O", 0.1693, 0.7123, 0.7309], ["O", 0.1886, 0.4545, 0.5571], ["O", 0.966, 0.6424, 0.7882], ["O", 0.4298, 0.7179, 0.6954], ["O", 0.4049, 0.6729, 0.548], ["O", 0.5947, 0.7345, 0.7918], ["Sm", 0.3907, 0.468, 0.5381], ["Sm", 0.3048, 0.5883, 0.8935], ["Sm", 0.3887, 0.2642, 0.7385], ["O", 0.8051, 0.1688, 0.6951], ["O", 0.6174, 0.7698, 0.6095], ["O", 0.1277, 0.1311, 0.9877], ["O", 0.5083, 0.4624, 0.7539], ["O", 0.1247, 0.6154, 0.4589], ["O", 0.6921, 0.9178, 0.6728], ["Sm", 0.8981, 0.5069, 0.8333], ["O", 0.6198, 0.6362, 0.9892], ["O", 0.276, 0.8686, 0.6348], ["O", 0.2816, 0.5641, 0.8133], ["O", 0.5059, 0.5892, 0.8836], ["O", 0.5079, 0.2126, 0.9503], ["Sm", 0.8223, 0.811, 0.812], ["O", 0.0316, 0.0377, 0.4832], ["O", 0.2298, 0.2137, 0.4905], ["O", 0.0611, 0.8352, 0.5709], ["O", 0.9866, 0.4526, 0.4906], ["O", 0.4439, 0.9733, 0.4865], ["Sm", 0.892, 0.9708, 0.6876], ["O", 0.0923, 0.9661, 0.6664], ["O", 0.3942, 0.4897, 0.6177], ["O", 0.5787, 0.318, 0.847], ["Sm", 0.3073, 0.8954, 0.7126], ["O", 0.7062, 0.0085, 0.9535], ["O", 0.593, 0.0767, 0.614], ["Sm", 0.9218, 0.9707, 0.5453], ["O", 0.5474, 0.5322, 0.487], ["O", 0.69, 0.9854, 0.8258], ["O", 0.2209, 0.7967, 0.4935], ["O", 0.743, 0.4095, 0.6467], ["O", 0.7532, 0.6285, 0.853], ["O", 0.5061, 0.936, 0.7381], ["Sm", 0.3966, 0.7042, 0.6202], ["Sm", 0.9622, 0.646, 0.7145], ["Sm", 0.6296, 0.7632, 0.7184], ["O", 0.2989, 0.9718, 0.959], ["O", 0.7506, 0.5974, 0.7038], ["Sm", 0.5982, 0.7228, 0.535], ["O", 0.7576, 0.6772, 0.489], ["O", 0.4563, 0.7711, 0.9549], ["O", 0.0458, 0.1985, 0.8266], ["O", 0.2542, 0.4124, 0.7137], ["O", 0.881, 0.8702, 0.4621], ["O", 0.0264, 0.7123, 0.9635], ["Sm", 0.2327, 0.0023, 0.5132], ["O", 0.0075, 0.3929, 0.8783], ["Sm", 0.7967, 0.6031, 0.6251], ["O", 0.2823, 0.381, 0.8839], ["Sm", 0.6526, 0.6958, 0.9139], ["Sm", 0.0113, 0.5109, 0.9392], ["O", 0.3464, 0.0997, 0.6923], ["Sm", 0.975, 0.1931, 0.8977], ["O", 0.7952, 0.5341, 0.9507], ["O", 0.7773, 0.2726, 0.4894], ["O", 0.9509, 0.7654, 0.6535], ["O", 0.3055, 0.2186, 0.8082], ["O", 0.2132, 0.5358, 0.9597], ["O", 0.978, 0.3068, 0.9629], ["Sm", 0.1502, 0.7332, 0.8064], ["Sm", 0.5632, 0.3694, 0.6155], ["O", 0.8771, 0.8767, 0.9885], ["Sm", 0.175, 0.3658, 0.8249], ["Sm", 0.3395, 0.5776, 0.7398], ["Sm", 0.685, 0.3912, 0.7193], ["O", 0.1178, 0.2711, 0.6217], ["O", 0.6908, 0.9309, 0.547], ["Sm", 0.1828, 0.0433, 0.8317], ["O", 0.5596, 0.8849, 0.8905], ["O", 0.9854, 0.4798, 0.6668], ["Sm", 0.2292, 0.088, 0.6263], ["O", 0.2789, 0.8067, 0.8838], ["O", 0.3755, 0.3847, 0.46], ["Ti", 0.3862, 0.9036, 0.9132], ["O", 0.3758, 0.3806, 0.9878], ["O", 0.8476, 0.994, 0.613], ["O", 0.6152, 0.1186, 0.4607], ["O", 0.3521, 0.0591, 0.568], ["Sm", 0.1866, 0.4535, 0.6416], ["O", 0.7686, 0.4029, 0.7905], ["O", 0.8408, 0.8321, 0.7402], ["Sm", 0.4267, 0.2389, 0.8835], ["Sm", 0.0345, 0.8402, 0.9037], ["Ti", 0.1032, 0.8137, 0.6286], ["Sm", 0.494, 0.9084, 0.8105], ["Sm", 0.5356, 0.1009, 0.5414], ["O", 0.509, 0.2998, 0.5506], ["Sm", 0.5855, 0.5187, 0.8204], ["O", 0.8842, 0.3185, 0.5706], ["O", 0.0905, 0.084, 0.5637], ["O", 0.0751, 0.6378, 0.8772], ["Ti", 0.6861, 0.9376, 0.6102], ["O", 0.3805, 0.0315, 0.8713], ["O", 0.1729, 0.6576, 0.6181], ["Sm", 0.0956, 0.6367, 0.542], ["O", 0.9109, 0.5954, 0.5649], ["O", 0.283, 0.8967, 0.7882], ["O", 0.0212, 0.8815, 0.8292], ["O", 0.6504, 0.5402, 0.5732], ["Sm", 0.0707, 0.2865, 0.5424], ["O", 0.0981, 0.0327, 0.8985], ["O", 0.8177, 0.8572, 0.8917], ["Sm", 0.7165, 0.2054, 0.8129], ["O", 0.5292, 0.2935, 0.6814], ["O", 0.5868, 0.1957, 0.7587], ["Ti", 0.7112, 0.985, 0.8917]]}, "definitions": "The barrier for holes is the channel's valence edge less the insulator's, and that for electrons is the insulator's conduction edge less the channel's. By our own rule, the glass's valence edge passes over one filled level for every 20 anions, which in oxides usually puts it 0.2 to 0.7 eV under the highest, and with nitrogen can put it further. Its conduction edge passes over up to as many empty levels that are spread over fewer than ten atoms.", "run_times": ["r²SCAN and HSE06 on the channel's crystal in our DFT code (8 atoms): 26 s on 16 vCPUs (Intel Xeon).", "melt, quench and vibrations of the glass with PET-MAD, 6 runs (97 atoms): 1,879 to 2,250 s each on 4 vCPUs (AMD EPYC).", "r²SCAN relaxation of the glass in our DFT code, 6 runs (97 atoms): 173 to 703 s each on 16 vCPUs (AMD EPYC, Intel Xeon).", "levels of the glass in our DFT code, once with HSE06 and twice with dielectric-dependent PBE0, 6 runs (97 atoms): 333 to 604 s each on 16 vCPUs (AMD EPYC, Intel Xeon).", "melt and quench of the insulator on the channel with PET-MAD, 10 runs (206 atoms): 610 to 1,361 s each on 16 vCPUs (AMD EPYC, Intel Xeon).", "r²SCAN relaxation of the stack in our DFT code, 10 runs (206 atoms): 108 to 356 s each on 16 vCPUs (AMD EPYC, Intel Xeon)."]}